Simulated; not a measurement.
{"formula": "HoGa3", "space_group": "P6_3/mmc", "property": "relaxed structure and formation energy", "method": {"name": "r²SCAN", "program": "our DFT code", "known_error": "On compounds of trivalent lanthanides with 4f in the core in our tests, it missed measured volumes by 1.5% and five formation enthalpies by 0.1 eV per atom on average. Its competing phases and elements may have used any of our builds. Put on one zero, their energies agreed within 0.13 meV per atom in nine of ten, but about one magnetic run in fifty ended in another state."}, "notes": ["A learned potential took the relaxation's first steps, and DFT finished it. No distortion of lower symmetry was looked for, except any that an order of spins or orbitals brings, so the crystal may be unstable against one.", "The hull is built from a list of measured and predicted phases of these elements, in the same method. Most of those were relaxed by a learned potential and then loosely by DFT, which in a few left the potential's cell as it was.", "The states at the Fermi level are averaged over about 0.1 eV.", "A label such as Ho1 counts that element's sites, in the structure's order.", "Ho is calculated as trivalent, with its 4f electrons held in the core, so their moment and levels are left out. Its PAW file is pslibrary's, regenerated with an added f projector that was set by agreement with VASP.", "Holding 4f in the core leaves false steps in formation energy from one lanthanide to the next. The energy above the hull mostly cancels these steps. A frozen 4f shell overstates the lanthanides' contraction."], "values": {"formation_energy_eV_per_atom": -0.564, "energy_above_hull_meV_per_atom": 11, "band_gap_eV": 0.0, "states_at_fermi_level_per_eV_per_atom": 0.27, "unenhanced_sommerfeld_coefficient_mJ_per_K2_per_mol_of_atoms": 0.64, "density_g_per_cm3": 8.32, "volume_Å3_per_atom": 18.66, "magnetic_order_without_4f_moments": "none", "dimensions_of_bonding": 3, "is_polar": false, "nearest_neighbours_Å": {"Ga–Ga": 2.68, "Ho–Ga": 2.92}, "neighbours": {"Ho1": "12 Ga (6 at 3.04 and 6 at 3.05 Å) [cuboctahedron]", "Ho2": "12 Ga (6 at 2.92 and 6 at 3.04 Å) [anticuboctahedron]", "Ga1": "8 Ga (4 at 2.86 and 4 at 3.04 Å) and 4 Ho (2 at 2.92 and 2 at 3.04 Å) [cuboctahedron]", "Ga2": "6 Ga (2 at 2.68 and 4 at 2.86 Å) and 4 Ho (2 at 3.04 and 2 at 3.05 Å)"}, "lowest_mixture_of_other_formulas": [{"formula": "HoGa2", "space_group": "P6/mmm", "share_of_atoms": 0.562, "formation_energy_eV_per_atom": -0.751, "structure_is_from": "the Materials Project"}, {"formula": "HoGa6", "space_group": "P4/nbm", "share_of_atoms": 0.438, "formation_energy_eV_per_atom": -0.336, "structure_is_from": "the Materials Project"}], "energy_above_that_mixture_meV_per_atom": 6}, "measured": ["Measured on Ga3Ho (δ, β-PuAl3 type, P63/mmc): density 8.26 g/cm³ (X-ray diffraction).", "Measured on HoGa3 (Pm-3m): volume 18.99 Å³/atom (diffraction).", "Measured on HoGa3 (Pm-3m): volume 18.87 Å³/atom (diffraction)."], "structure": {"cell": {"a": 6.076, "c": 9.339}, "sites": [["Ho", "2a", 0, 0, 0], ["Ho", "2c", "1/3", "2/3", 0.25], ["Ga", "6g", 0.5, 0, 0], ["Ga", "6h", 0.8137, 0.6274, 0.25]], "relaxed_in": "r²SCAN", "before_relaxation": {"source": "a calculated one from the Materials Project", "space_group": "P6_3/mmc", "cell": {"a": 6.076, "c": 9.351}, "sites": [["Ho", "2a", 0, 0, 0], ["Ho", "2c", "1/3", "2/3", 0.25], ["Ga", "6g", 0.5, 0, 0], ["Ga", "6h", 0.8136, 0.6272, 0.25]]}}, "notes_on_the_results": {"notes": ["The formation energy is relative to hcp Ho (taken without spin, though weak 5d moments would lower that metal by about 20 meV per atom in r²SCAN with 4f frozen) and α-Ga.", "The crystal lies 11 meV per atom above another structure of this formula, one from the Materials Project in space group P6_3/mmc too but with its atoms arranged differently. That structure has a formation energy of −0.575 eV per atom and 18.8 Å³ per atom, and is listed with 8 atoms in its primitive cell. On its own mesh of k-points, that structure's gap is zero in r²SCAN.", "No moments survive from a start with parallel spins.", "Its electrons could fill whole bands, but these overlap the next by at least 1.59 eV."]}, "run_times": {"relaxation_and_ground_state": ["The learned potential PET-OMat, first guess at the structure, which DFT may not use (16 atoms): 10 s on 4 vCPUs (AMD EPYC).", "Our DFT code, r²SCAN single point, 4 runs (16 atoms): from 7 s (144 k-points, light settings) to 37 s (144 k-points, spin-polarised, light settings) on 4 vCPUs (Intel Xeon), summing to 98 s.", "Our DFT code, r²SCAN relaxation (16 atoms, 144 k-points, 5 steps): 17 s on 4 vCPUs (Intel Xeon 6975P-C).", "Our DFT code, r²SCAN single point with band energies (16 atoms, 245 k-points, bands at 88 k-points): 45 s on 4 vCPUs (Intel Xeon Platinum 8375C).", "Together these used 11 vCPU-minutes."]}}